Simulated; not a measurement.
{"formula": "La4CICl4", "space_group": "C2/m", "property": "relaxed structure and formation energy", "method": {"name": "r²SCAN+rVV10", "program": "dft", "known_error": "On compounds with a large volume per atom in our tests, it missed measured formation enthalpies by 0.06 eV per atom and volumes by 1.7% on average. Its competing phases and elements may have used any of our builds. Put on one zero, their energies agreed within 0.13 meV per atom in nine of ten, but about one magnetic run in fifty ended in another state."}, "notes": ["The values with spin–orbit coupling rest on a further run, with no atom moved and the spins started along c. All the others leave it out.", "The hull is built from a list of measured and predicted phases of these elements, in the same method. Most of those were relaxed by a learned potential and then loosely by DFT, which in a few left the potential's cell as it was.", "The states at the Fermi level are averaged over about 0.1 eV.", "A label such as La1 counts that element's sites, in the structure's order.", "Our list of phases has no other structure of this formula, so none was compared.", "Without a U, r²SCAN+rVV10 can turn an insulating oxide or halide with moments into a metal.", "r²SCAN+rVV10 can give a metal moments that are too large, or that the real one lacks, and can choose the wrong order."], "caution": "Some of these results are doubtful; see the notes after them.", "values": {"formation_energy_eV_per_atom": -1.922, "energy_above_hull_meV_per_atom": 35, "cohesive_energy_eV_per_atom": 5.06, "band_gap_eV": 0.0, "states_at_fermi_level_per_eV_per_atom": 0.33, "unenhanced_sommerfeld_coefficient_mJ_per_K2_per_mol_of_atoms": 0.79, "density_g_per_cm3": 4.61, "volume_Å3_per_atom": 30.11, "magnetic_order": "ferromagnetic", "kind_of_order_is_decided_in_this_method": false, "net_moment_μB_per_formula_unit": 0.6, "formation_energy_with_spin_orbit_eV_per_atom": -1.92, "band_gap_with_spin_orbit_eV": 0.0, "states_at_fermi_level_with_spin_orbit_per_eV_per_atom": 0.32, "dimensions_of_bonding": 3, "is_polar": false, "nearest_neighbours_Å": {"La–C": 2.57, "La–Cl": 2.89, "La–I": 3.35}, "neighbours": {"La1": "1 C at 2.57 Å, 5 Cl (2 at 2.89, 2 at 2.96 and 1 at 3.09 Å) and 4 La (2 at 3.70 and 2 at 3.72 Å) [LaCCl₅ octahedron, angles 77 to 97°]", "La2": "2 C at 2.67 Å, 2 Cl at 2.92 and 2.95 Å, 2 I at 3.35 Å and 5 La (1 at 3.52, 2 at 3.70 and 2 at 3.72 Å) [LaC₂Cl₂I₂ octahedron, angles 74 to 98°]", "C": "6 La (2 at 2.57 and 4 at 2.67 Å)", "I": "4 La at 3.35 Å", "Cl1": "4 La (1 at 2.95, 2 at 2.96 and 1 at 3.09 Å)", "Cl2": "3 La (2 at 2.89 and 1 at 2.92 Å)"}, "lowest_mixture_of_other_formulas": [{"formula": "La4C2Cl5", "space_group": "Immm", "share_of_atoms": 0.367, "formation_energy_eV_per_atom": -2.031, "structure_is_from": "the Materials Project"}, {"formula": "La3CCl5", "space_group": "C2/c", "share_of_atoms": 0.3, "formation_energy_eV_per_atom": -2.313, "structure_is_by_analogy": true}, {"formula": "LaI", "space_group": "P6_3/mmc", "share_of_atoms": 0.2, "formation_energy_eV_per_atom": -1.293, "structure_is_from": "the Materials Project"}, {"formula": "LaCl", "space_group": "P6_3/mmc", "share_of_atoms": 0.133, "formation_energy_eV_per_atom": -1.954, "structure_is_by_analogy": true}], "energy_above_that_mixture_meV_per_atom": 35}, "structure": {"cell": {"a": 17.86, "b": 4.025, "c": 8.865, "beta": 109.08}, "sites": [["La", "4i", 0.1523, 0, 0.0908], ["La", "4i", 0.5043, 0, 0.2014], ["C", "2a", 0, 0, 0], ["I", "2c", 0, 0, 0.5], ["Cl", "4i", 0.3318, 0, 0.1415], ["Cl", "4i", 0.3231, 0, 0.664]], "relaxed_in": "r²SCAN+rVV10", "before_relaxation": {"source": "a calculated one from the Open Quantum Materials Database", "space_group": "C2/m", "cell": {"a": 18.087, "b": 4.062, "c": 8.908, "beta": 106.22}, "sites": [["La", "4i", 0.1476, 0, 0.0893], ["La", "4i", 0.4986, 0, 0.1971], ["C", "2a", 0, 0, 0], ["I", "2c", 0, 0, 0.5], ["Cl", "4i", 0.3287, 0, 0.1334], ["Cl", "4i", 0.3344, 0, 0.674]]}}, "notes_on_the_results": {"notes": ["DFT reaches this structure both by itself and after a learned potential has taken the relaxation's first steps. No distortion of lower symmetry was looked for, except any that an order of spins or orbitals brings, so the crystal may be unstable against one.", "Through its 1 C and 5 Cl, La1 shares edges with 8 La, and corners with 2 La (La–C/Cl–La 178 to 180°). Through its 2 C, 2 I and 2 Cl, La2 shares edges with 8 La, and corners with 5 La (La–C/Cl/I–La 178 to 180°).", "The formation energy is relative to double hcp La, graphite, solid I₂ and Cl₂ molecules.", "The magnetic order is undecided, since the lowest states are too close to rank with confidence."]}, "run_times": {"relaxation_and_ground_state": ["The learned potential PET-MAD, first guess at the structure, which DFT may not use (10 atoms): 16 s on 4 vCPUs (Intel Xeon).", "r²SCAN+rVV10 single point, 3 runs (10 atoms): from 9 s (36 k-points, spin-polarised) to 9 s (80 k-points, light settings) on 4 vCPUs (AMD EPYC), summing to 27 s.", "r²SCAN+rVV10 single point, 12 runs: from 6 s (10 atoms, 80 k-points, spin-polarised, light settings) to 59 s (10 atoms, 405 k-points, spin-polarised) on 16 vCPUs, summing to 3.4 min.", "r²SCAN+rVV10 relaxation, 4 runs (10 atoms): from 9 s (144 k-points, 4 steps) to 63 s (135 k-points, spin-polarised, 6 steps) on 16 vCPUs (Intel Xeon), summing to 2.2 min.", "r²SCAN+rVV10 single point with band energies, 2 runs (10 atoms, 405 k-points, spin-polarised): 62 s (bands at 225 k-points) and 62 s (bands at 68 k-points) on 16 vCPUs (Intel Xeon).", "r²SCAN+rVV10 single point with density of states (10 atoms, 80 k-points, 640-point k-mesh for the density of states, spin-polarised): 31 s on 16 vCPUs (Intel Xeon).", "r²SCAN+rVV10+SOC single point with density of states (10 atoms, 80 k-points, 640-point k-mesh for the density of states): 50 s on 16 vCPUs (AMD EPYC).", "Together these used 2.5 vCPU-hours."]}}